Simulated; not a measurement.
{"series": "on bare Mo(110): a precursor of Mo dissociates at its bond to Cl", "what_changes": "the rest of the precursor", "about": "These values are gathered from the members' own records, and the series may have further members that aren't given here. A pair of members is compared in the methods that have both. The methods disagree on it if two put it in opposite orders, each by more than any stated margin, and it's otherwise too close to tell if one is within that margin. Signs are counted likewise. A percentage is null where the mean size is within the margin. Agreement between methods doesn't show that they're right.", "quantities": [{"quantity": "the largest rise on the whole way from the reactants to the products, any desorption included, in eV", "methods_and_checks": ["Plane-wave PAW DFT on slabs in the DFT code, with no zero-point terms. A learned potential proposed the structures, r²SCAN+rVV10 converged them, and any other method is a single point on those. This sort of step missed our check against measurements. Against 10 barriers from the gas to the dissociation of H₂, CH₄ and NH₃ on elemental metals, derived from experiments, r²SCAN+rVV10 was off by 0.34 eV on average (55% of their mean size), and too low in 9. Of 24 differences over 0.3 eV between those cases, r²SCAN+rVV10 had the right sign in 24, and was off by 0.26 eV (35%) on average. Most of the references are for a rigid face, where ours relaxes. That of H₂ on Ru is on the way in from the gas, where ours is a later saddle. No precursor was checked. RPBE has no dispersion term, so can put a state that dispersion binds, as it does a large adsorbed molecule, far too high. The methods' agreement is therefore also counted without it."], "members": [{"member": "MoCl₅", "note": "No saddle was found. Its own record lists a doubt.", "r²SCAN+rVV10": 0.0}, {"member": "MoOCl₄", "note": "No saddle was found. Its own record lists a doubt.", "r²SCAN+rVV10": 0.0}, {"member": "MoO₂Cl₂", "note": "No saddle was found. Its own record lists a doubt.", "r²SCAN+rVV10": 0.0}]}, {"quantity": "the reaction energy, in eV", "methods_and_checks": ["Plane-wave PAW DFT on slabs in the DFT code, with no zero-point terms. A learned potential proposed the structures, r²SCAN+rVV10 converged them, and any other method is a single point on those. This sort of step missed our check against measurements. Against 10 barriers from the gas to the dissociation of H₂, CH₄ and NH₃ on elemental metals, derived from experiments, r²SCAN+rVV10 was off by 0.34 eV on average (55% of their mean size), and too low in 9. Of 24 differences over 0.3 eV between those cases, r²SCAN+rVV10 had the right sign in 24, and was off by 0.26 eV (35%) on average. Most of the references are for a rigid face, where ours relaxes. That of H₂ on Ru is on the way in from the gas, where ours is a later saddle. No precursor was checked. RPBE has no dispersion term, so can put a state that dispersion binds, as it does a large adsorbed molecule, far too high. The methods' agreement is therefore also counted without it."], "members": [{"member": "MoCl₅", "note": "Its own record lists a doubt.", "r²SCAN+rVV10": -8.3, "rev-vdW-DF2": -7.68, "RPBE": -5.35}, {"member": "MoOCl₄", "note": "Its own record lists a doubt.", "r²SCAN+rVV10": -7.73, "rev-vdW-DF2": -7.04, "RPBE": -4.85}, {"member": "MoO₂Cl₂", "note": "Other bonds changed too, so its value isn't this step's."}], "agreement": {"margin": 0.03, "all methods but RPBE": {"on_each_member's_sign": {"agree": 2, "disagree": 0}, "on_each_pair's_order": {"agree": 1, "disagree": 0}}, "all methods": {"on_each_member's_sign": {"agree": 2, "disagree": 0}, "on_each_pair's_order": {"agree": 1, "disagree": 0}}, "rev-vdW-DF2 against r²SCAN+rVV10": {"on_each_member's_sign": {"agree": 2, "disagree": 0}, "on_each_pair's_order": {"agree": 1, "disagree": 0}, "mean_difference": 0.655, "mean_absolute_difference_as_percent_of_the_mean_size": 8.2, "mean_absolute_difference_in_changes_between_members_as_percent_of_their_mean_size": 12.3}, "RPBE against r²SCAN+rVV10": {"on_each_member's_sign": {"agree": 2, "disagree": 0}, "on_each_pair's_order": {"agree": 1, "disagree": 0}, "mean_difference": 2.92, "mean_absolute_difference_as_percent_of_the_mean_size": 36.4, "mean_absolute_difference_in_changes_between_members_as_percent_of_their_mean_size": 12.3}}}]}